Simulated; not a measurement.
{"series": "Core levels of the products of the adsorption of Cl2 on bare oxides", "what_changes": "the oxide", "about": "These values are gathered from the members' own records, and the series may have further members that aren't given here. A pair of members is compared in the methods that have both. The methods disagree on it if two put it in opposite orders, each by more than any stated margin, and it's otherwise too close to tell if one is within that margin. Signs are counted likewise. A percentage is null where the mean size is within the margin. Agreement between methods doesn't show that they're right.", "quantities": [{"quantity": "Cl 2p3/2 binding energy from the clean face's vacuum level, in eV", "methods_and_checks": ["Plane-wave PAW DFT in VASP 6.6.1, as the difference of total energies with and without a core hole, corrected on a surface for the hole's periodic images. Each functional takes the same structure, which r²SCAN+rVV10 in our DFT code relaxed, mostly from a learned potential's proposal. Each element's binding energies are tied to one measured line, so the functionals' agreement on their size shows little, and it's their changes between members that test them. The runs have a frozen core, and on our test molecules r²SCAN's 2p shifts of Al, Si, P and S were on average 6 to 7% larger than all-electron PySCF's, by up to 0.6 eV, and some metals' were off by as large a share or more. A small shift whose initial- and final-state parts nearly cancel can be off by a larger one. A member with unlike atoms of an element gives the sort that its note names. Unless the quantity names an element, that atom can be of another element from one member to the next, as the one that binds comes first. Outside metals each face has its own zero, its vacuum level, so a change of binding energy between faces includes that of their potentials, and spectra wouldn't show it as it stands. Members can differ in their site and coverage, and their own records have the known errors."], "members": [{"member": "bare α-Al₂O₃(0001)", "note": "2p3/2 of Cl, bonded to O of the surface; its own record has a doubt; its sort is unchecked against measurements. Its energy was slow to settle, probably as electrons drifted into a level that the hole pulls down, so every functional's value may include some or all of that transfer.", "r²SCAN": 205.3, "HSE06": 205.78, "PBEsol": 205.13}, {"member": "bare β-Ga₂O₃(010)", "note": "2p3/2 of Cl, bonded to O of the surface; its own record has a doubt; its sort is unchecked against measurements. Its energy was slow to settle, probably as electrons drifted into a level that the hole pulls down, so every functional's value may include some or all of that transfer. Its values, but for PBEsol's, are from a second start, which stops sooner, with less transfer of electrons, and where a transfer is real the first may be the better.", "HSE06": 207.5, "PBEsol": 207.12}, {"member": "bare monoclinic ZrO₂(-111)", "note": "2p3/2 of Cl, bonded to 2 Zr of the surface; its sort is unchecked against measurements", "r²SCAN": 203.23, "HSE06": 203.25, "PBEsol": 203.31}, {"member": "bare bixbyite In₂O₃(111)", "note": "2p3/2 of Cl, bonded to 2 In of the surface; its sort is unchecked against measurements", "r²SCAN": 203.53, "HSE06": 203.5, "PBEsol": 203.54}, {"member": "bare monoclinic HfO₂(-111)", "note": "2p3/2 of Cl, bonded to 2 Hf of the surface; its sort is unchecked against measurements", "r²SCAN": 203.45, "HSE06": 203.44, "PBEsol": 203.51}]}, {"quantity": "shift from free Cl2's Cl bonded to Cl, in eV", "methods_and_checks": ["Plane-wave PAW DFT in VASP 6.6.1, as the difference of total energies with and without a core hole, corrected on a surface for the hole's periodic images. Each functional takes the same structure, which r²SCAN+rVV10 in our DFT code relaxed, mostly from a learned potential's proposal. Each element's binding energies are tied to one measured line, so the functionals' agreement on their size shows little, and it's their changes between members that test them. The runs have a frozen core, and on our test molecules r²SCAN's 2p shifts of Al, Si, P and S were on average 6 to 7% larger than all-electron PySCF's, by up to 0.6 eV, and some metals' were off by as large a share or more. A small shift whose initial- and final-state parts nearly cancel can be off by a larger one. A member with unlike atoms of an element gives the sort that its note names. Unless the quantity names an element, that atom can be of another element from one member to the next, as the one that binds comes first. Outside metals each face has its own zero, its vacuum level, so a change of binding energy between faces includes that of their potentials, and spectra wouldn't show it as it stands. Members can differ in their site and coverage, and their own records have the known errors."], "members": [{"member": "bare α-Al₂O₃(0001)", "note": "2p3/2 of Cl, bonded to O of the surface; counted from free Cl2's Cl bonded to Cl; its own record has a doubt; its sort is unchecked against measurements. Its energy was slow to settle, probably as electrons drifted into a level that the hole pulls down, so every functional's value may include some or all of that transfer.", "r²SCAN": -2.62, "HSE06": -2.12, "PBEsol": -2.78}, {"member": "bare β-Ga₂O₃(010)", "note": "2p3/2 of Cl, bonded to O of the surface; counted from free Cl2's Cl bonded to Cl; its own record has a doubt; its sort is unchecked against measurements. Its energy was slow to settle, probably as electrons drifted into a level that the hole pulls down, so every functional's value may include some or all of that transfer. Its values, but for PBEsol's, are from a second start, which stops sooner, with less transfer of electrons, and where a transfer is real the first may be the better.", "HSE06": -0.39, "PBEsol": -0.79}, {"member": "bare monoclinic ZrO₂(-111)", "note": "2p3/2 of Cl, bonded to 2 Zr of the surface; counted from free Cl2's Cl bonded to Cl; its sort is unchecked against measurements", "r²SCAN": -4.69, "HSE06": -4.64, "PBEsol": -4.6}, {"member": "bare bixbyite In₂O₃(111)", "note": "2p3/2 of Cl, bonded to 2 In of the surface; counted from free Cl2's Cl bonded to Cl; its sort is unchecked against measurements", "r²SCAN": -4.39, "HSE06": -4.39, "PBEsol": -4.37}, {"member": "bare monoclinic HfO₂(-111)", "note": "2p3/2 of Cl, bonded to 2 Hf of the surface; counted from free Cl2's Cl bonded to Cl; its sort is unchecked against measurements", "r²SCAN": -4.47, "HSE06": -4.45, "PBEsol": -4.4}]}, {"quantity": "shift from the substrate's own line, of a surface atom that the species has changed, in eV", "methods_and_checks": ["Plane-wave PAW DFT in VASP 6.6.1, as the difference of total energies with and without a core hole, corrected on a surface for the hole's periodic images. Each functional takes the same structure, which r²SCAN+rVV10 in our DFT code relaxed, mostly from a learned potential's proposal. Each element's binding energies are tied to one measured line, so the functionals' agreement on their size shows little, and it's their changes between members that test them. The runs have a frozen core, and on our test molecules r²SCAN's 2p shifts of Al, Si, P and S were on average 6 to 7% larger than all-electron PySCF's, by up to 0.6 eV, and some metals' were off by as large a share or more. A small shift whose initial- and final-state parts nearly cancel can be off by a larger one. A member with unlike atoms of an element gives the sort that its note names. Unless the quantity names an element, that atom can be of another element from one member to the next, as the one that binds comes first. Outside metals each face has its own zero, its vacuum level, so a change of binding energy between faces includes that of their potentials, and spectra wouldn't show it as it stands. Members can differ in their site and coverage, and their own records have the known errors."], "members": [{"member": "bare α-Al₂O₃(0001)", "note": "1s of surface O bonded to 3 Al, and to Cl of the species; its own record has a doubt; its sort is unchecked against measurements. Its energy was slow to settle, probably as electrons drifted into a level that the hole pulls down, so every functional's value may include some or all of that transfer.", "r²SCAN": 2.8, "HSE06": 3.06, "PBEsol": 2.75}, {"member": "bare β-Ga₂O₃(010)", "note": "2p3/2 of surface Ga bonded to 3 O, and to Cl of the species; the mean of 1 at 0.20 and 1 at 1.05 in r²SCAN; its sort is unchecked against measurements", "r²SCAN": 0.63, "HSE06": 0.63, "PBEsol": 0.62}, {"member": "bare monoclinic ZrO₂(-111)", "note": "3d5/2 of surface Zr bonded to 6 O, and to Cl of the species; its sort is unchecked against measurements", "r²SCAN": 0.08, "HSE06": 0.08, "PBEsol": 0.07}, {"member": "bare bixbyite In₂O₃(111)", "note": "3d5/2 of surface In bonded to 5 O, and to Cl of the species; its sort is unchecked against measurements", "r²SCAN": 0.23, "HSE06": 0.23, "PBEsol": 0.21}, {"member": "bare monoclinic HfO₂(-111)", "note": "4f7/2 of surface Hf bonded to 6 O, and to Cl of the species; its sort is unchecked against measurements", "r²SCAN": 0.15, "HSE06": 0.15, "PBEsol": 0.14}], "agreement": {"margin": 0.1, "all methods": {"on_each_member's_sign": {"agree": 4, "disagree": 0, "too_close_to_tell": 1}, "on_each_pair's_order": {"agree": 8, "disagree": 0, "too_close_to_tell": 2}}, "HSE06 against r²SCAN": {"on_each_member's_sign": {"agree": 4, "disagree": 0, "too_close_to_tell": 1}, "on_each_pair's_order": {"agree": 8, "disagree": 0, "too_close_to_tell": 2}, "mean_difference": 0.052, "mean_absolute_difference_as_percent_of_the_mean_size": 6.7, "mean_absolute_difference_in_changes_between_members_as_percent_of_their_mean_size": 8.8}, "PBEsol against r²SCAN": {"on_each_member's_sign": {"agree": 4, "disagree": 0, "too_close_to_tell": 1}, "on_each_pair's_order": {"agree": 8, "disagree": 0, "too_close_to_tell": 2}, "mean_difference": -0.02, "mean_absolute_difference_as_percent_of_the_mean_size": 2.6, "mean_absolute_difference_in_changes_between_members_as_percent_of_their_mean_size": 1.5}}}]}